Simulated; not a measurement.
{"formula": "ZrPd7Ga2", "space_group": "I4/mmm", "property": "relaxed structure and formation energy", "method": {"name": "r²SCAN", "program": "dft", "known_error": "On alloys and other crystals with few anions or none in our tests, it missed measured formation enthalpies by 0.05 eV per atom and volumes by 1.5% on average. Its competing phases and elements may have used any of our builds. Put on one zero, their energies agreed within 0.13 meV per atom in nine of ten, but about one magnetic run in fifty ended in another state."}, "notes": ["A learned potential took the relaxation's first steps, and DFT finished it. No distortion of lower symmetry was looked for, except any that an order of spins or orbitals brings, so the crystal may be unstable against one.", "The hull is built from a list of measured and predicted phases of these elements, in the same method. Most of those were relaxed by a learned potential and then loosely by DFT, which in a few left the potential's cell as it was.", "In our tests the cohesive energies of 22 transition metals missed by 0.4 eV per atom on average, and a compound carries its elements' errors in proportion.", "The states at the Fermi level are averaged over about 0.1 eV.", "A label such as Pd1 counts that element's sites, in the structure's order.", "The formation energy is relative to ω-Zr (lower in r²SCAN than its usual form), fcc Pd (ferromagnetic in r²SCAN, unlike the real metal; the moments lower that metal by about 10 meV per Pd atom) and α-Ga.", "Our list of phases has no other structure of this formula, so none was compared."], "values": {"formation_energy_eV_per_atom": -0.673, "energy_above_hull_meV_per_atom": 52, "cohesive_energy_eV_per_atom": 4.68, "band_gap_eV": 0.0, "states_at_fermi_level_per_eV_per_atom": 0.35, "unenhanced_sommerfeld_coefficient_mJ_per_K2_per_mol_of_atoms": 0.82, "density_g_per_cm3": 10.02, "volume_Å3_per_atom": 16.17, "magnetic_order": "none", "dimensions_of_bonding": 3, "is_polar": false, "nearest_neighbours_Å": {"Pd–Ga": 2.51, "Pd–Pd": 2.82, "Zr–Pd": 2.82}, "neighbours": {"Zr": "12 Pd (8 at 2.82 and 4 at 2.86 Å) [cuboctahedron]", "Pd1": "8 Pd at 2.82 Å and 4 Zr at 2.86 Å [cuboctahedron]", "Pd2": "4 Ga at 2.51 Å and 6 Pd (4 at 2.86 and 2 at 2.99 Å)", "Pd3": "2 Ga at 2.52 Å (106° apart), 2 Zr at 2.82 Å and 7 Pd (2 at 2.82, 4 at 2.86 and 1 at 2.99 Å)", "Ga": "8 Pd (4 at 2.51 and 4 at 2.52 Å) [cube]"}, "lowest_mixture_of_other_formulas": [{"formula": "Pd2Ga", "space_group": "Pnma", "share_of_atoms": 0.6, "formation_energy_eV_per_atom": -0.645, "structure_is_from": "the Materials Project"}, {"formula": "ZrPd3", "space_group": "P6_3/mmc", "share_of_atoms": 0.4, "formation_energy_eV_per_atom": -0.847, "structure_is_from": "the Materials Project"}], "energy_above_that_mixture_meV_per_atom": 52}, "structure": {"cell": {"a": 4.041, "c": 19.812}, "sites": [["Zr", "2a", 0, 0, 0], ["Pd", "2b", 0, 0, 0.5], ["Pd", "4d", 0, 0.5, 0.25], ["Pd", "8g", 0, 0.5, 0.099], ["Ga", "4e", 0, 0, 0.3248]], "relaxed_in": "r²SCAN", "before_relaxation": {"source": "a calculated one from the Alexandria database", "space_group": "I4/mmm", "cell": {"a": 4.078, "c": 20.018}, "sites": [["Zr", "2a", 0, 0, 0], ["Pd", "2b", 0, 0, 0.5], ["Pd", "4d", 0, 0.5, 0.25], ["Pd", "8g", 0, 0.5, 0.0988], ["Ga", "4e", 0, 0, 0.3251]]}}, "notes_on_the_results": {"notes": ["No lower state came from starting with parallel spins."]}, "run_times": {"relaxation_and_ground_state": ["The learned potential PET-MAD, first guess at the structure, which DFT may not use (10 atoms): 18 s on 4 vCPUs (AMD EPYC).", "r²SCAN single point, 5 runs (10 atoms): from 8 s (243 k-points, light settings) to 23 s (243 k-points, spin-polarised, light settings) on 4 vCPUs (Intel Xeon), summing to 86 s.", "r²SCAN relaxation (10 atoms, 243 k-points, 5 steps): 12 s on 4 vCPUs (AMD EPYC).", "r²SCAN single point with band energies (10 atoms, 288 k-points, bands at 157 k-points): 11 s on 16 vCPUs (AMD EPYC).", "Together these used 11 vCPU-minutes."]}}